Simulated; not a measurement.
{"formula": "MoSCl3", "space_group": "C2/c", "property": "relaxed structure and formation energy", "method": {"name": "r²SCAN+U+rVV10 (U = 2.7 eV on Mo)", "program": "dft", "known_error": "On oxides and halides with a U in our tests, it missed measured formation enthalpies by 0.03 eV per atom and volumes by 2% on average. Its competing phases and elements may have used one too. Put on one zero, their energies agreed within 0.13 meV per atom in nine of ten, but about one magnetic run in fifty ended in another state."}, "notes": ["A learned potential took the relaxation's first steps, and DFT finished it. No distortion of lower symmetry was looked for, except any that an order of spins or orbitals brings, so the crystal may be unstable against one.", "The hull is built from a list of measured and predicted phases of these elements, in the same method. Most of those were relaxed by a learned potential and then loosely by DFT, which in a few left the potential's cell as it was.", "The energies of the metals with a U, and of O₂, F₂ and Cl₂, each have a shift that is fitted to measured formation enthalpies.", "A label such as Cl1 counts that element's sites, in the structure's order.", "The formation energy is relative to Mo's fitted energy, orthorhombic S₈ and Cl₂'s fitted energy.", "Its gap is called direct or indirect in the zone of the magnetic cell, which is twice as large as the crystal's primitive cell and folds its bands.", "r²SCAN+U+rVV10 can choose the wrong magnetic order, or give one to a crystal that really has none."], "caution": "Some of these results are doubtful; see the notes after them.", "values": {"formation_energy_eV_per_atom": -0.9, "energy_above_hull_meV_per_atom": 147, "band_gap_eV": 2.21, "gap_is_direct": false, "least_direct_gap_eV": 2.23, "density_g_per_cm3": 3.25, "volume_Å3_per_atom": 23.97, "magnetic_order": "antiferromagnetic", "kind_of_order_is_decided_in_this_method": true, "net_moment_μB_per_formula_unit": 0.0, "dimensions_of_bonding": 1, "is_polar": false, "nearest_neighbours_Å": {"S–S": 2.01, "Mo–Cl": 2.35}, "neighbours": {"Mo": "5 Cl at 2.35 to 2.55 Å, 2 S at 2.45 and 2.48 Å and 1 Mo at 2.87 Å", "S": "1 S at 2.01 Å and 2 Mo at 2.45 and 2.48 Å", "Cl1": "2 Mo at 2.49 and 2.50 Å (98° apart)", "Cl2": "2 Mo at 2.45 and 2.55 Å (70° apart)", "Cl3": "1 Mo at 2.35 Å"}, "lowest_mixture_of_other_formulas": [{"formula": "MoCl3", "space_group": "C2/m", "share_of_atoms": 0.8, "formation_energy_eV_per_atom": -1.308, "structure_is_from": "the Materials Project"}, {"formula": "S", "share_of_atoms": 0.2}], "energy_above_that_mixture_meV_per_atom": 147}, "measured": ["Measured at an unlisted temperature: a = 16.235 Å, b = 6.352 Å, c = 12.077 Å and β = 131.10° (Islam et al., Chemistry of Materials, 2014; COD 4002054). The relaxed volume is 2.2% larger. In the measured cell, the relaxed fractional coordinates put every atom within 0.07 Å of its measured place. One Mo atom's nearest Mo in the measured crystal lies at 2.72 Å, and in the relaxed one those two lie 2.87 Å apart. Either the calculation or the measurement may be at fault, since published coordinates are often much less sure than the cell.", "Measured: volume 23.46 Å³/atom (293 K, diffraction)."], "structure": {"cell": {"a": 16.476, "b": 6.356, "c": 12.328, "beta": 132.03}, "sites": [["Mo", "8f", 0.0362, 0.101, 0.393], ["S", "8f", 0.0775, 0.3745, 0.2926], ["Cl", "8f", 0.0589, 0.2226, 0.0242], ["Cl", "8f", 0.1275, 0.098, 0.8308], ["Cl", "8f", 0.1976, 0.2201, 0.6213]], "relaxed_in": "r²SCAN+U+rVV10 (U = 2.7 eV on Mo)", "before_relaxation": {"source": "a measured one from the Crystallography Open Database", "space_group": "C2/c", "cell": {"a": 16.235, "b": 6.352, "c": 12.077, "beta": 131.1}, "sites": [["Mo", "8f", 0.0339, 0.102, 0.387], ["S", "8f", 0.0778, 0.3754, 0.2921], ["Cl", "8f", 0.0619, 0.2167, 0.0275], ["Cl", "8f", 0.125, 0.0967, 0.825], ["Cl", "8f", 0.194, 0.2251, 0.615]]}}, "notes_on_the_results": {"notes": ["Through its 2 S and 5 Cl, Mo shares a face with 1 Mo, and an edge with 1 Mo.", "The strongest bonds, judged by their lengths, form chains, and the shortest contact between those is S–Cl at 3.15 Å.", "Another structure of this formula, a measured one (COD 4002055) in space group Pnma, lies 11 meV per atom above the crystal.", "Occupations of the d shells' natural orbitals, out of 1 for each spin, with U = 2.7 eV on Mo: Mo, majority 0.98, 0.92, 0.58, 0.40, 0.37 and minority 0.38, 0.34, 0.32, 0.21, 0.13.", "The electrons with a U may settle in several states, and this is the lowest that a search found in this cell.", "A U works against bonds between atoms of Mo or W, and favours moments in their place. In our tests the U stretched the Mo–Mo pairs of four halides 0.6 to 0.7 Å beyond their measured lengths, which r²SCAN alone missed by 0.2 to 0.3. It stretched two other crystals' by 0.2, and left several as they were. In this crystal, atoms of Mo or W have moments, and their polyhedra share edges or faces. Not all such neighbours really bond. But if these do, their moments, their couplings and the gap may be false, and a form with shorter bonds may be more stable.", "The gap in r²SCAN+U+rVV10 may be too narrow, but a U on Mo or W can also open a gap in a crystal that is really a metal."]}, "run_times": {"relaxation_and_ground_state": ["r²SCAN+U+rVV10 single point, 31 runs (spin-polarised): from 7 s (20 atoms, 18 k-points, light settings) to 33 s (20 atoms, 45 k-points, light settings) on 16 vCPUs, summing to 7.4 min.", "r²SCAN+U+rVV10 single point (20 atoms, 18 k-points, light settings): 9 s on 4 vCPUs (AMD EPYC).", "r²SCAN+U+rVV10 search for the lowest filling of the orbitals, 2 runs (20 atoms, 12 k-points, spin-polarised, light settings): 6.8 to 7.3 min each on 4 vCPUs (AMD EPYC).", "r²SCAN+U+rVV10 search for the lowest filling of the orbitals (40 atoms, 6 k-points, spin-polarised, light settings): 39 s on 16 vCPUs (AMD EPYC).", "r²SCAN+U+rVV10 relaxation, 10 runs (spin-polarised): from 20 s (20 atoms, 24 k-points, 8 steps) to 1.7 min (40 atoms, 48 k-points, 2 steps) on 16 vCPUs (AMD EPYC), summing to 8.0 min.", "r²SCAN+U+rVV10 single point with band energies, 2 runs (40 atoms, 48 k-points, spin-polarised): 1.9 min (bands at 67 k-points) and 2.4 min (bands at 84 k-points) on 16 vCPUs (AMD EPYC).", "Together these used 6.4 vCPU-hours."]}}